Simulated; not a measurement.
{"formula": "Zn2InGaO5", "space_group": "P6_3/mmc", "property": "elastic stiffness", "method": {"name": "r²SCAN, from the stresses under strains of about 1% with the atoms relaxed, at 0 K", "program": "dft", "known_error": "In our tests of r²SCAN on semiconductors and insulators without moments, the bulk modulus was typically 6% from the measured one (167 crystals), and the shear modulus 4%, mostly too high (57)."}, "notes": ["The constants are the independent ones, in Voigt's notation, with x along a and y in the plane of a and b.", "The first three moduli are a polycrystal's, as Hill's means of Reuss's and Voigt's bounds, and they give the sound speeds and the Debye temperature. The hydrostatic bulk modulus is a single crystal's, in the limit of zero pressure. The minimum conductivity is Cahill's estimate of what vibrations alone would carry in the same solid fully disordered, at high temperature, and isn't the crystal's.", "An elastically stable crystal can still have unstable vibrations.", "The remaining notes are on the crystal's structure and ground state.", "The gap of an oxide of Zn, Cd, In or tetravalent Sn in r²SCAN is often half the real one."], "structure": {"cell": {"a": 3.3, "c": 22.372}, "sites": [["Zn", "4f", "1/3", "2/3", 0.1357], ["In", "2a", 0, 0, 0], ["Ga", "2b", 0, 0, 0.25], ["O", "2c", "1/3", "2/3", 0.25], ["O", "4e", 0, 0, 0.1623], ["O", "4f", "1/3", "2/3", 0.0482]], "relaxed_in": "r²SCAN", "starting_structure": "a calculated one from the Materials Project"}, "values": {"bulk_modulus_GPa": 173, "shear_modulus_GPa": 56.8, "young_modulus_GPa": 154, "poisson_ratio": 0.35, "elastically_stable": true, "elastic_constants_GPa": {"C11": 249, "C12": 143, "C13": 124, "C33": 274, "C44": 52.9}, "density_g_per_cm3": 6.22, "hydrostatic_bulk_modulus_GPa": 173, "bulk_modulus_bounds_GPa": [173, 173], "shear_modulus_bounds_GPa": [56.3, 57.3], "universal_anisotropy_index": 0.09, "bulk_over_shear_modulus": 3.04, "young_moduli_along_x_y_z_GPa": [154, 154, 195], "linear_compressibilities_along_x_y_z_per_TPa": [1.96, 1.96, 1.88], "longitudinal_sound_speed_km_per_s": 6.32, "transverse_sound_speed_km_per_s": 3.02, "mean_sound_speed_km_per_s": 3.4, "debye_temperature_K": 445, "minimum_lattice_thermal_conductivity_W_per_m_K": 1.3}, "ground_state": {"method": "r²SCAN", "program": "dft", "energy_above_hull_meV_per_atom": 16, "magnetic_order": "none"}, "run_times": {"this_property": ["r²SCAN relaxation in a fixed cell for the elastic constants, 5 runs (18 atoms, 162 k-points): from 11 s (1 step) to 82 s (4 steps) on 4 vCPUs, summing to 4.1 min."]}}